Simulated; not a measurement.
{"formula": "LaGa3(BO3)4", "space_group": "R32", "property": "refractive index and optical absorption", "method": {"name": "r²SCAN by independent particles, moved to HSE06's gap, without excitons, local fields, phonons or spin–orbit coupling", "program": "dft", "known_error": "In our tests on 54 crystals with direct gaps over 1.2 eV, it missed the refractive index measured below the gap by 3% on average, while Abbe numbers were about a quarter too high, and absorption near the edge was often only half the measured."}, "notes": ["r²SCAN misplaces the f levels of La, so the transitions from or to them are unreliable.", "The onsets share the error of HSE06's gap. In our tests on 19 crystals other than halides to which it gave over 6 eV, HSE06 missed the measured gap, mostly an edge of absorption, by 0.65 eV on average, and was usually too narrow.", "Coordinates of k are in the reciprocal axes of the conventional cell.", "The remaining notes are on the crystal's structure and ground state.", "The gap in r²SCAN is typically 20 to 30% too narrow, by our tests."], "structure": {"cell": {"a": 9.532, "c": 7.557}, "sites": [["La", "3a", 0, 0, 0], ["Ga", "9d", 0.553, 0, 0], ["B", "3b", 0, 0, 0.5], ["B", "9e", 0.4433, 0, 0.5], ["O", "9e", 0.5891, 0, 0.5], ["O", "9e", 0.8544, 0, 0.5], ["O", "18f", 0.0289, 0.2179, 0.1903]], "relaxed_in": "r²SCAN", "starting_structure": "a calculated one from the Alexandria database"}, "values": {"refractive_index_at_long_wavelengths": 1.78, "electronic_permittivity": 3.17, "refractive_index_at_589_nm": 1.8, "refractive_index_at_589_nm_by_polarisation": {"across c": 1.82, "along c": 1.75}, "birefringence_at_long_wavelengths": 0.062, "birefringence_at_589_nm": 0.065, "abbe_number": 66, "onset_of_direct_absorption_at_1_per_μm_eV": 6.96, "onset_above_band_gap_eV": 0.36, "onset_of_direct_absorption_at_10_per_μm_eV": 7.47, "direct_absorption_at_589_nm_per_μm": 0, "efficiency_of_an_ideal_solar_cell_0.5_μm_thick_by_direct_absorption_percent": 0.0}, "ground_state": {"method": "r²SCAN", "program": "dft", "energy_above_hull_meV_per_atom": 12, "magnetic_order": "none"}, "notes_on_the_results": {"notes": ["Every transition is moved up by 1.37 eV, which makes the least direct gap 6.67 eV, as in HSE06. The band gap in HSE06 is 6.60 eV, and without phonons nothing is absorbed between the two.", "The transition across r²SCAN's least direct gap, at a point near k = (0, 0, 0.66), is forbidden or nearly so: its Kane energy 2|p|²/m is under 0.01 eV. The first transition at that point whose mean Kane energy is 1 eV or more lies 2.14 eV higher.", "Some polarisation reaches 1 per μm at 6.92 eV, and at 7.02 eV all of them do, a spread of 0.10 eV. By axis, it is first reached at 6.92 eV across c and 7.02 eV along c.", "Up to 14 eV, the mean ε₂, smoothed, has peaks of 3.5 at 9.6 eV, 4.1 at 10.8 eV and 3.6 at 11.8 eV."]}, "run_times": {"this_property": ["HSE06 single point with band energies (20 atoms, 3×3×3 k-mesh, bands at 5 k-points): 29 s on 16 vCPUs (Intel Xeon).", "r²SCAN single point with independent-particle optics, 2 runs (20 atoms, 100 k-points): 27 s (1 k-point for the optics, 46 empty bands) and 3.3 min (61 empty bands) on 4 vCPUs (AMD EPYC).", "Together these used 23 vCPU-minutes."]}}